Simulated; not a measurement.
{"film": "amorphous In–Ga–Zn oxide (In:Ga:Zn = 5:1:6)", "defect": "an oxygen vacancy", "method": "Plane-wave PAW DFT in VASP 6.6.1, with the potentials In_d, Ga_d_GW, Zn, O and H, at 450 eV, in a periodic amorphous cell of about 72 metal atoms, made self-consistent at the one k-point (¼, ¼, ¼). Each run begins with a rough one in PBEsol, which in a charged cell gives a BRMIX warning, as it starts from neutral atoms. Every run is a single point at a structure that r²SCAN relaxed in our DFT code, in a cell that a learned potential had quenched. A defect's structure is a minimum from a search about one site. It needn't be the lowest there, nor its charge the stable one. The cell has one defect for about 100 O, and a uniform background cancels any charge. Its O are matched to the perfect film's by the least movement, which also names any vacant site, and a distance from the defect is from the nearest of that site and its H. r²SCAN and LAK are meta-GGAs, and HSE06 is a screened hybrid. A quadrupole coupling, as NMR sees it, is C_Q = eQV_zz/h, where V_zz is the largest principal value in size of the electric field gradient at the nucleus, with the atoms at rest and no spin. η is that tensor's asymmetry, from 0 to 1, and near 1 the sign of C_Q means little. Q is 2.85783 for ²H, −25.58 for ¹⁷O, 772 for ¹¹⁵In, 107 for ⁷¹Ga and 122 for ⁶⁷Zn, in mb (Pyykkö, Mol. Phys. 116, 1328, 2018), the last good to 8%. The cores are frozen, so their polarisation is left out. The atoms described are any H, any hydroxyl's O, the nearest metal to any H on metal and, where electrons are trapped, the nearby metal or pair of metals whose spheres gain most s electrons in r²SCAN. Beside an H, those must also match the metals that hold the electrons in our DFT code. If that leaves no O or no metal, the most changed one is added, which is that within 4 Å whose 1s level the defect moves most, up or down. In, Ga and Zn count as bonded to O within 2.65, 2.35 and 2.5 Å, and to H within 2.45, 2.2 and 2.25, and H to O within 1.3.", "film's_making": "The film is modelled by 7 cubic, periodic and stoichiometric cells of 162 atoms, with no surface and no hydrogen of their own. A learned potential cooled each from a melt, at 10 K/ps from 1,900 to 700 K, at no pressure. 1 more of this film's cells was dropped for beginning to crystallise. r²SCAN relaxed the cells to zero pressure, though a cube keeps a shear stress of about 1 GPa, and aged them: it put a vacancy (neutral, and +2) or a proton at each O, or a hydride beside each metal atom, relaxed, undid that and relaxed again, and kept any form that was over 0.04 eV lower with no O–O or metal–metal bond. A wider search can still find lower ones. A sputtered or ALD film isn't made so, and its structure may differ.", "known_errors": "Against PySCF's r²SCAN with all electrons in 11 small molecules, the gradients at In, Ga and Zn were on average 10 to 12% too small with the usual potentials, and 2 to 4% with semicore ones, which free the next s and p shells. With either they were about 4% too small at O, and 3% too large at H. In four cells of amorphous InGaZnO₄, semicore potentials raised In's by 10%, Ga's by 9% and Zn's by 4%. No value here is corrected for that. In five defects' cells with the usual potentials, a cutoff of 600 eV or four k-points moved an element's in r²SCAN by under 1% on average. No larger cell was tried, and no second code has repeated a film.", "lab_check": "Against seven measured couplings of Zn, Ga and O in crystalline oxides and hydroxides, r²SCAN's median miss was 20%, which misses our bar of 15%, LAK's 20% and HSE06's 18%. r²SCAN's were 20 to 26% too small at three Ga, 43% at the one Zn, and up to 17% too large at three O. With semicore potentials, which we tried afterwards, its median miss was 18%. We found none at In or H, or in a film.", "series": "Quadrupole couplings: oxygen vacancies in amorphous In–Ga–Zn oxide (In:Ga:Zn = 5:1:6)", "cell": {"name": "cell 5, site 76", "atoms_with_no_defect": "In30 Ga6 Zn36 O90", "side_Å": 12.78, "film's_density_g/cm³": 6.14}, "charge": "+2", "metals_about_the_vacant_site_in_the_perfect_film": "Zn4", "atoms_within_4_Å_of_the_defect_or_described_below,_by_their_numbers_in_this_cell,_xyz_in_Å": "the vacant site: 0.00 0.00 0.00; Zn 65: -0.51 1.77 -0.79; Zn 51: 1.43 -0.35 1.45; Zn 37: 0.61 -1.16 -1.63; O 152: -0.86 0.09 -1.98; Zn 54: -1.80 -0.71 1.21; O 79: 1.78 -1.59 -0.06; O 115: -0.33 -1.56 1.92; O 95: 1.75 1.65 1.21; O 81: -2.80 -1.26 -0.35; O 114: 1.06 2.38 -1.77; O 74: -0.84 3.05 0.72; Ga 35: -2.13 -1.41 -2.05; O 137: -0.60 -2.68 -1.90; O 143: 2.02 -0.31 -2.70; O 145: -3.07 0.66 1.37; O 124: -2.42 2.18 -1.31; Zn 66: 1.28 -3.48 0.24; Zn 50: -2.25 2.33 1.96; O 94: 1.57 -0.41 3.46; Zn 58: 1.06 1.44 -3.57", "nuclei": [{"nucleus": "¹⁷O of atom 94", "is": "the most changed O within 4 Å", "neighbours_(and_how_many_O_each_metal_has)": "Zn at 2.02 Å (4 O), Ga at 2.07 Å (5 O), Zn at 2.10 Å (4 O), In at 2.21 Å (5 O)", "from_the_defect_Å": 3.83, "in_the_perfect_film": "Ga at 1.90 Å (4 O), Zn at 2.07 Å (4 O), Zn at 2.19 Å (4 O), In at 2.28 Å (5 O)", "moved_from_there_Å": 0.32, "in_the_perfect_film_in_r²SCAN": {"C_Q_MHz": 1.88, "η": 0.93}, "C_Q_MHz": {"r²SCAN": -3.02, "LAK": -2.86, "HSE06": -3.22}, "η": {"r²SCAN": 0.64, "LAK": 0.66, "HSE06": 0.6}}, {"nucleus": "⁶⁷Zn of atom 54", "is": "the most changed metal within 4 Å", "neighbours": "O at 1.84, 1.87 and 1.93 Å; nearest metal Zn at 3.01 Å", "from_the_defect_Å": 2.29, "in_the_perfect_film": "O at 1.92, 1.93, 1.96 and 1.99 Å; nearest metal Zn at 3.02 Å", "moved_from_there_Å": 0.41, "in_the_perfect_film_in_r²SCAN": {"C_Q_MHz": 20.5, "η": 0.6}, "C_Q_MHz": {"r²SCAN": 54.0, "LAK": 54.7, "HSE06": 55.2}, "η": {"r²SCAN": 0.55, "LAK": 0.54, "HSE06": 0.61}}], "other_atoms_within_4_Å": {"columns": "the atom (and its neighbours), its distance from the defect in Å, C_Q in MHz in the perfect film in r²SCAN, the same here in r²SCAN, LAK and HSE06, and η here in r²SCAN", "rows": ["Zn 65 (4 O) 2.00 16.7 34.4 35.2 34.5 0.21", "Zn 51 (4 O) 2.07 21.6 29.5 30.3 30.1 0.53", "Zn 37 (4 O) 2.09 11.2 27.6 28.1 27.8 0.27", "O 152 (InGaZn2, was InGaZn) 2.16 3.37 3.88 3.74 3.99 0.51", "O 79 (InZn3, was In2Zn2) 2.39 1.78 -1.88 -1.83 -1.85 0.53", "O 115 (InGaZn2, was InGaZn) 2.50 4.71 -2.59 -2.53 -2.62 0.86", "O 95 (InZn2, was In2Zn2) 2.69 4.57 -5.09 -4.86 -5.37 0.60", "O 81 (InGaZn2) 3.09 -2.91 -2.31 -2.15 -2.45 0.90", "O 114 (In2Zn2) 3.15 0.76 -1.77 -1.65 -1.88 0.62", "O 74 (In2Zn2) 3.25 -1.82 1.04 0.93 1.14 0.62", "Ga 35 (5 O, was 4 O) 3.27 13.7 -15.6 -15.7 -16.2 0.56", "O 137 (InGaZn2, was InZn3) 3.34 3.82 2.38 2.21 2.51 0.92", "O 143 (InGaZn2) 3.38 -1.73 1.32 1.36 1.29 0.93", "O 145 (InZn3) 3.43 1.32 1.55 1.58 1.56 0.91", "O 124 (In3Zn) 3.51 2.42 2.41 -2.26 2.58 0.95", "Zn 66 (4 O, was 5 O) 3.71 -18.2 15.8 16.1 16.1 0.90", "Zn 50 (4 O) 3.78 22.4 20.3 20.8 20.7 0.37", "Zn 58 (5 O) 3.99 21.0 -20.1 -20.5 -20.6 0.91"]}, "run_times": ["r²SCAN ground state, with core levels and field gradients, in VASP, 2 runs (161 to 162 atoms): 463 to 504 s each on 16 vCPUs (Intel Xeon).", "LAK ground state, with core levels and field gradients, in VASP (161 atoms): 680 s on 16 vCPUs (AMD EPYC).", "HSE06 ground state, with core levels and field gradients, in VASP (161 atoms): 2,827 s on 16 vCPUs (AMD EPYC)."]}